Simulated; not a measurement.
{"formula": "C15H18N2O", "space_group": "P-1", "property": "orbital make-up of the electronic states", "method": {"name": "r²SCAN+rVV10, with Löwdin's projections of the states", "program": "our DFT code", "known_error": "In our tests on 61 crystals, our DFT code and VASP agreed within 0.05 eV on a centre and 1 point on a share nine times in ten, but another choice of orbitals often changes a share by 10 to 60% of itself, and typically moves a centre by 0.1 eV, or by 0.3 for an early metal's d and 0.7 for a metal's p."}, "notes": ["Our DFT code projects the states on free atoms' orbitals, made orthogonal by Löwdin's method, and our own script averages over energy, so counts and shares are approximate.", "A shell's centre is the mean energy of the middle 80% of its filled states, over all its element's atoms, and its marks are the means around their 10% and 90% points. Its count includes its share of the bonds, so a formally empty shell has one too.", "Energies are from the valence-band top, and states are counted down to −12 eV. A shell may have gaps between its marks, so its centre is a mean and needn't be a level. Weight in a distant band can pull a mark far out, and the centre too.", "The shares of the highest filled and the lowest empty state are means over any states that are degenerate with them. Those within 0.3 eV can differ, since a flatter band nearby can outweigh that state.", "The rest of the states lies in shells that aren't named, such as most elements' outer s, or in no orbital, as between the atoms.", "The remaining notes are on the crystal's structure and ground state.", "In a crystal of molecules, the gap in r²SCAN+rVV10 was typically 35 to 45% narrower than by G₀W₀ in our tests."], "caution": "Some of these results are doubtful; see the notes after them.", "structure": {"cell": {"a": 5.282, "b": 9.927, "c": 12.208, "alpha": 75.98, "beta": 85.28, "gamma": 83.85}, "sites": [["C", "2i", 0.0582, 0.0809, 0.2831], ["C", "2i", 0.0914, 0.3564, 0.1647], ["C", "2i", 0.0906, 0.721, 0.8629], ["C", "2i", 0.1078, 0.8585, 0.8024], ["C", "2i", 0.1355, 0.7257, 0.4629], ["C", "2i", 0.1757, 0.6444, 0.3709], ["C", "2i", 0.1992, 0.8755, 0.4192], ["C", "2i", 0.242, 0.1572, 0.3096], ["C", "2i", 0.2533, 0.2954, 0.2497], ["C", "2i", 0.2861, 0.8407, 0.0422], ["C", "2i", 0.2995, 0.6579, 0.562], ["C", "2i", 0.3088, 0.3202, 0.8578], ["C", "2i", 0.3708, 0.7108, 0.019], ["C", "2i", 0.3703, 0.1904, 0.8346], ["C", "2i", 0.4183, 0.8897, 0.1152], ["H", "2i", 0.0656, 0.2712, 0.5063], ["H", "2i", 0.072, 0.6968, 0.2964], ["H", "2i", 0.1086, 0.4622, 0.1164], ["H", "2i", 0.1137, 0.5396, 0.4021], ["H", "2i", 0.1192, 0.8999, 0.0036], ["H", "2i", 0.1523, 0.3892, 0.8173], ["H", "2i", 0.1852, 0.9285, 0.4891], ["H", "2i", 0.253, 0.919, 0.8186], ["H", "2i", 0.2634, 0.5489, 0.5956], ["H", "2i", 0.2613, 0.7115, 0.6307], ["H", "2i", 0.2597, 0.1554, 0.7776], ["H", "2i", 0.318, 0.5512, 0.9472], ["H", "2i", 0.3776, 0.6336, 0.3438], ["H", "2i", 0.374, 0.1116, 0.3746], ["H", "2i", 0.3556, 0.9904, 0.1327], ["H", "2i", 0.395, 0.8786, 0.3809], ["H", "2i", 0.3954, 0.3561, 0.2687], ["H", "2i", 0.5022, 0.6598, 0.5348], ["O", "2i", 0.024, 0.9461, 0.3364], ["N", "2i", 0.2552, 0.6535, 0.9471], ["N", "2i", 0.4324, 0.3699, 0.9284]], "relaxed_in": "r²SCAN+rVV10", "starting_structure": "a measured one from the Crystallography Open Database"}, "values": {"filled_shells": {"C 2p": {"electrons_per_atom": 2.8, "centre_eV": -5.35, "lower_mark_eV": -9.6, "upper_mark_eV": -1.8}, "H 1s": {"electrons_per_atom": 0.7, "centre_eV": -5.85, "lower_mark_eV": -9.8, "upper_mark_eV": -3.3}, "O 2p": {"electrons_per_atom": 4.2, "centre_eV": -5.05, "lower_mark_eV": -8.9, "upper_mark_eV": -1.5}, "N 2p": {"electrons_per_atom": 3.7, "centre_eV": -5.09, "lower_mark_eV": -10.5, "upper_mark_eV": -0.8}}, "shares_within_0.3_eV_of_the_valence_band_top_percent": {"C 2p": 61, "N 2p": 36, "O 2p": 1, "the rest": 2}, "shares_within_0.3_eV_of_the_conduction_band_bottom_percent": {"C 2p": 75, "N 2p": 18, "H 1s": 1, "the rest": 6}, "shares_of_the_highest_filled_state_percent": {"C 2p": 60, "N 2p": 37, "the rest": 2}, "shares_of_the_lowest_empty_state_percent": {"C 2p": 76, "N 2p": 17, "H 1s": 1, "the rest": 7}}, "ground_state": {"method": "r²SCAN+rVV10", "program": "our DFT code", "energy_above_hull_meV_per_atom": 150, "magnetic_order": "none"}, "notes_on_the_results": {"notes": ["What a shell has below the lowest energy that is counted, as in the 2s bands of N, O and F, is left out, so its count can be short. That limit may run through a band here, so the marks and centres of N 2p may depend on it."]}, "run_times": {"this_property": ["Our DFT code, r²SCAN+rVV10 single point with density of states (72 atoms, 45 k-points, 330-point k-mesh for the density of states): 94 s on 16 vCPUs (AMD EPYC)."]}}